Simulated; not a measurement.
{"formula": "MgNi5Zn4", "space_group": "P4/mmm", "property": "relaxed structure and formation energy", "method": {"name": "r²SCAN", "program": "dft", "known_error": "On alloys and other crystals with few anions or none in our tests, it missed measured formation enthalpies by 0.05 eV per atom and volumes by 1.5% on average. Its competing phases and elements may have used any of our builds. Put on one zero, their energies agreed within 0.13 meV per atom in nine of ten, but about one magnetic run in fifty ended in another state."}, "notes": ["A learned potential took the relaxation's first steps, and DFT finished it. No distortion of lower symmetry was looked for, except any that an order of spins or orbitals brings, so the crystal may be unstable against one.", "The hull is built from a list of measured and predicted phases of these elements, in the same method. Most of those were relaxed by a learned potential and then loosely by DFT, which in a few left the potential's cell as it was.", "In our tests the cohesive energies of 22 transition metals missed by 0.4 eV per atom on average, and a compound carries its elements' errors in proportion.", "The states at the Fermi level are averaged over about 0.1 eV.", "A label such as Ni1 counts that element's sites, in the structure's order.", "The formation energy is relative to hcp Mg, ferromagnetic fcc Ni and hcp Zn.", "Our list of phases has no other structure of this formula, so none was compared."], "structure": {"cell": {"a": 2.759, "c": 15.721}, "sites": [["Mg", "1a", 0, 0, 0], ["Ni", "1d", 0.5, 0.5, 0.5], ["Ni", "2h", 0.5, 0.5, 0.1136], ["Ni", "2h", 0.5, 0.5, 0.306], ["Zn", "2g", 0, 0, 0.2083], ["Zn", "2g", 0, 0, 0.4029]], "relaxed_in": "r²SCAN", "before_relaxation": {"source": "a calculated one from the Alexandria database", "space_group": "P4/mmm", "cell": {"a": 2.97, "c": 14.152}, "sites": [["Mg", "1a", 0, 0, 0], ["Ni", "1d", 0.5, 0.5, 0.5], ["Ni", "2h", 0.5, 0.5, 0.1115], ["Ni", "2h", 0.5, 0.5, 0.3045], ["Zn", "2g", 0, 0, 0.2064], ["Zn", "2g", 0, 0, 0.4022]]}}, "values": {"formation_energy_eV_per_atom": -0.217, "energy_above_hull_meV_per_atom": 24, "cohesive_energy_eV_per_atom": 3.3, "band_gap_eV": 0.0, "states_at_fermi_level_per_eV_per_atom": 0.3, "unenhanced_sommerfeld_coefficient_mJ_per_K2_per_mol_of_atoms": 0.7, "density_g_per_cm3": 8.04, "volume_Å3_per_atom": 11.97, "magnetic_order": "none", "dimensions_of_bonding": 3, "is_polar": false, "nearest_neighbours_Å": {"Ni–Zn": 2.45, "Mg–Ni": 2.64}, "neighbours": {"Mg": "8 Ni at 2.64 Å and 4 Mg at 2.76 Å [cuboctahedron]", "Ni1": "8 Zn at 2.48 Å and 4 Ni at 2.76 Å", "Ni2": "4 Zn at 2.45 Å, 4 Mg at 2.64 Å and 4 Ni at 2.76 Å", "Ni3": "8 Zn at 2.48 Å and 4 Ni at 2.76 Å", "Zn1": "8 Ni (4 at 2.45 and 4 at 2.48 Å) and 4 Zn at 2.76 Å", "Zn2": "8 Ni at 2.48 Å and 4 Zn at 2.76 Å"}, "shortest_distances_of_other_pairs_Å": {"Mg–Zn": 3.27}, "lowest_mixture_of_other_formulas": [{"formula": "NiZn", "space_group": "P4/mmm", "share_of_atoms": 0.7, "formation_energy_eV_per_atom": -0.254, "structure_is_from": "the Materials Project"}, {"formula": "MgNi2", "space_group": "P6_3/mmc", "share_of_atoms": 0.15, "formation_energy_eV_per_atom": -0.167, "structure_is_from": "the Materials Project"}, {"formula": "MgNiZn", "space_group": "Imma", "share_of_atoms": 0.15, "formation_energy_eV_per_atom": -0.257, "structure_is_by_analogy": true}], "energy_above_that_mixture_meV_per_atom": 24}, "notes_on_the_results": {"notes": ["No lower state came from starting with parallel or opposed spins."]}, "run_times": {"relaxation_and_ground_state": ["The learned potential PET-OMat, first guess at the structure, which DFT may not use (10 atoms): 9 s on 4 vCPUs (AMD EPYC).", "r²SCAN single point, 31 runs: from 11 s (10 atoms, 288 k-points, light settings) to 50 s (10 atoms, 288 k-points, spin-polarised, light settings) on 4 vCPUs (AMD EPYC), summing to 14 min.", "r²SCAN single point, 11 runs (spin-polarised): from 12 s to 21 s (both of those: 20 atoms, 144 k-points, light settings) on 16 vCPUs (AMD EPYC), summing to 2.6 min.", "r²SCAN relaxation, 2 runs (10 atoms): 16 s (324 k-points, spin-polarised, 6 steps) and 18 s (864 k-points, 8 steps) on 16 vCPUs (AMD EPYC).", "r²SCAN single point with band energies (10 atoms, 392 k-points, bands at 198 k-points): 12 s on 16 vCPUs (AMD EPYC).", "Together these used 1.8 vCPU-hours."]}}